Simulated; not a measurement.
{"formula": "La5RhTe4", "space_group": "I4/mmm", "property": "optical response and colour of a metal", "method": {"name": "r²SCAN+rVV10", "program": "dft", "known_error": "In our tests on 21 metals, its reflectance near 633 nm missed the measured one by 4 percentage points in the median, but by 19 to 28 in copper, TiN and AuAl₂, and in an earlier test by 38 in VN."}, "notes": ["The spectrum is that of independent particles, without local fields or spin–orbit coupling. The free electrons' damping isn't calculated, but taken as 0.1 eV. The transitions between bands are smeared by 0.1 eV, and their lifetimes, which would smooth peaks and dips, are left out.", "A reflectance is a flat surface's at normal incidence, and the colour is that of its mirror reflection in daylight. They and ε are means over polarisations. The film is free-standing and has that mean ε, and the sunlight is AM1.5G. The sphere is far smaller than the wavelength, and a value for a range is a mean over photon energy. The dip is the lowest clear local minimum from 390 to 750 nm, and its place is only rough.", "r²SCAN+rVV10 misplaces the f levels of La, so the transitions from or to them are unreliable.", "The lowest plasmon is taken as the first energy at which ε₁ rises through zero with an ε₂ under 2, or under 5 if that zero is sharp. The strongest peak of energy loss can lie far higher. Over 8 eV ε₁ often grazes zero, so the plasmon can be many eV wide, and another zero could have counted. Its energy hasn't been tested against measurement."], "structure": {"cell": {"a": 4.529, "c": 31.693}, "sites": [["La", "2a", 0, 0, 0], ["La", "4e", 0, 0, 0.2051], ["La", "4e", 0, 0, 0.416], ["Rh", "2b", 0, 0, 0.5], ["Te", "4e", 0, 0, 0.1017], ["Te", "4e", 0, 0, 0.3079]], "relaxed_in": "r²SCAN+rVV10", "starting_structure": "a calculated one from the Alexandria database"}, "values": {"unscreened_plasma_energy_of_free_electrons_eV": 2.81, "least_unscreened_plasma_energy_over_polarisations_eV": 1.22, "polarisation_of_plasmon_and_onset": "across c", "lowest_plasmon_eV": 11.42, "interband_onset_eV": null, "reflectance_percent": {"450 nm": 28, "550 nm": 22, "633 nm": 23, "650 nm": 23}, "permittivity_at_633_nm": {"ε1": 4.6, "ε2": 4.2}, "dip_in_reflectance": {"wavelength_nm": 530, "reflectance_percent": 22}, "interband_ε2": {"0.5 eV": 36, "0.75 eV": 22, "1 eV": 7.9, "1.25 eV": 5.3, "1.5 eV": 4.7, "2 eV": 4.2, "3 eV": 7.0, "5 eV": 11}, "colour_CIELAB": {"L*": 55, "a*": 5, "b*": -7, "C*": 8}, "sunlight_absorbed_by_an_opaque_piece_percent": 63, "daylight_through_a_10_nm_film_percent": 64, "width_of_hyperbolic_range_eV": 0.0, "absorption_of_a_small_sphere_in_water_um2_per_um3": {"400 to 700 nm": 11, "700 to 1350 nm": 16}, "mean_interband_ε2_from_800_to_2500_nm": 14}, "ground_state": {"method": "r²SCAN+rVV10", "program": "dft", "energy_above_hull_meV_per_atom": 40, "magnetic_order": "none"}, "notes_on_the_results": {"notes": ["The free electrons' plasma energy is 2.81 eV (3.3 across c and 1.2 along c). The plasmon is given for light polarised across c, where the crystal conducts best. That polarisation's ε₁ first rises through zero at 1.47 eV, but with an ε₂ of 4.2 that is too damped to count as a plasmon. With such a loss a zero counts only if its width is under a fifth of its energy, and this one's width is 0.57 eV. The lowest zero that is sharp, or has little loss, is the plasmon at 11.42 eV.", "Up to 8 eV, the mean ε₂ of the transitions between bands has a local peak of 11 at 4.1 eV. For light polarised across c, the ε₂ of the transitions between bands is already over 1 at 0.3 eV, the lowest energy that is looked at, so no onset is given. A clear window, in which it stays under 1 just above the plasmon, is looked for only where the plasmon lies under 5 eV.", "At 633 nm, depending on the polarisation, it reflects 22% across c and 24% along c, a contrast of 2 points.", "Between 0.5 and 5 eV, a small sphere of it in water absorbs with its most prominent peak at 1.33 eV, where its cross-section for each volume is 25 μm² per μm³ and ε is −2.9 + 4.2i for the polarisation that absorbs most. By 5 eV that cross-section has risen further, to 43. The sphere's plasmon needs ε₁ near −3.5 and a small ε₂.", "From 4.74 eV to 6.34 eV, ε₁ is negative for one polarisation and positive for another, and that is the widest of several such stretches. But to count as hyperbolic it has to be larger in size than ε₂ in both, and no such range is 0.05 eV wide. Within that stretch it comes nearest at 5.02 eV, where ε is 1.6 + 9.1i across c and −2.5 + 13i along c."]}, "run_times": {"this_property": ["r²SCAN+rVV10 single point with independent-particle optics (10 atoms, 200 k-points, 222 bands, k·p interpolation between the k-points): 3.1 min on 4 vCPUs (AMD EPYC)."]}}